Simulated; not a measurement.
{"formula": "Sc2Rh5ZnB2", "space_group": "P4/mbm", "property": "dilute substitutional solute", "of": {"solute": "Hf"}, "method": {"name": "r²SCAN supercell, relaxed in a fixed cell and corrected for its strain", "program": "dft", "known_error": "In pure non-magnetic metals, plain r²SCAN missed 22 measured heats of solution by 0.13 eV on average and up to 0.5, 32 changes of volume by 0.6 Å³ and up to 3.8, with transition metals' the worst, and 18 bindings with a vacancy by 0.07 eV and up to 0.2, and all three heats at saturation were 0.3 to 0.7 eV too high; no compound was checked."}, "notes": ["One atom of Hf took the place of one of Sc or Zn or Rh or B in a supercell of 80 atoms that repeats every 11.1 Å, and the atoms were relaxed in the fixed cell. Each of five unlike sites was calculated.", "An element's sites are numbered in the order in which the structure lists them."], "structure": {"cell": {"a": 9.277, "c": 3.038}, "sites": [["Sc", "4g", 0.1754, 0.6754, 0], ["Rh", "2c", 0, 0.5, 0.5], ["Rh", "8j", 0.0705, 0.2169, 0.5], ["Zn", "2a", 0, 0, 0], ["B", "4g", 0.374, 0.874, 0]], "relaxed_in": "r²SCAN", "starting_structure": "a calculated one from the Materials Cloud three-dimensional crystals database, as copied in the data set Massive Atomic Diversity"}, "values": {"replaces": "Sc", "heat_of_solution_from_its_element_eV": -2.83, "chemical_potential_of_the_replaced_atom_for_that_heat_from_its_element_eV": -2.9, "heat_of_solution_at_saturation_eV": -0.06, "change_of_volume_Å3_per_solute_atom": 0.7}, "ground_state": {"method": "r²SCAN", "program": "dft", "energy_above_hull_meV_per_atom": 0, "magnetic_order": "none"}, "notes_on_the_results": {"notes": ["Its heat of solution on Sc is −2.83 eV, counted from hcp Hf (space group P6_3/mmc), so dissolving it gives off heat. That is for the growth of the host that favours the solute most, with a chemical potential, counted from the element at 0 K, of −2.90 eV for Sc, in equilibrium with solid Rh₅B₄ from the Materials Project, solid Sc₂Rh₆B from OQMD and solid Rh₂ZnB from OQMD. The heat would be −2.04 eV on Zn, 0.38 eV on Rh2, 1.25 eV on Rh1 and 2.09 eV on B, in the growth that favours each. So those differences needn't be site preferences. The Hf prefers the site of Sc to that of Zn by 1.26 eV where the host is grown poorest in Sc, the site of Zn to that of Sc by 0.16 eV where it is poorest in Zn, the site of Sc to that of Zn by 0.32 eV where it is poorest in Rh, and the site of Sc to that of Zn by 0.84 eV where it is poorest in B. At saturation the heat on Sc is −0.06 eV, with chemical potentials, counted from the elements at 0 K, of −2.23 eV for Hf and −2.36 eV for Sc, in equilibrium with solid Hf₂Rh₅ZnB₂ from Alexandria. That heat depends on how stable solid Hf₂Rh₅ZnB₂ really is, for which only a predicted structure was used. With little or no cost even then, it may dissolve far beyond the dilute limit, or form a compound that isn't listed.", "With the Hf on Sc, relaxing moves the nearest atoms: 3 B by under 0.01 Å; 10 Rh by 0.01 Å inwards; 2 Sc by 0.03 Å outwards. The Hf stays on the site, and as nearest neighbours has 3 B at 2.62 to 2.84 Å, 10 Rh at 2.76 to 2.90 Å and 2 Sc at 3.06 Å. By the cell's stress and the host's bulk modulus, each atom of Hf would swell the crystal by 0.7 Å³, or 6% of a mean atom's volume. This state has no moments, and no run started with one on the solute.", "On Zn the Hf would change the volume by +8.7 Å³, and has 8 Rh at 2.64 Å and 2 Zn at 3.01 Å. On Rh2 it would change the volume by +9.3 Å³, and has 2 B at 2.47 Å, 2 Zn at 2.64 Å and 6 Rh at 2.74 to 2.96 Å. On Rh1 it would change the volume by +10.5 Å³, and has 4 B at 2.41 Å and 4 Rh at 2.63 Å. On B it would change the volume by +22.0 Å³, and has 6 Rh at 2.45 Å and 1 Sc at 2.88 Å.", "No site between the atoms was calculated. Each cell was relaxed again after the Hf had been pushed 0.3 Å off its place, so that no symmetry could hold it. That gained no more than 0.02 eV. A lower form may still have been missed. Zero-point motion and the entropy of vibrations are left out."]}, "run_times": {"this_property": ["Choice of a supercell: 3 s on 16 vCPUs (AMD EPYC).", "r²SCAN single point, 13 runs: from 13 s (20 atoms, 768 k-points) to 4.9 min (80 atoms, 192 k-points) on 16 vCPUs (AMD EPYC), summing to 24 min.", "r²SCAN relaxation in a fixed cell, 15 runs (80 atoms, 3×3×3 k-mesh): from 33 s (5 steps) to 3.5 min (6 steps) on 16 vCPUs (AMD EPYC), summing to 28 min.", "Together these used 14 vCPU-hours.", "Its runs, timed or not, include those on the perfect crystal, but not any shared ones behind its elements' energies and its competing phases."]}}